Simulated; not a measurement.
{"formula": "Li2IrO3", "space_group": "C2/m", "property": "relaxed structure and ground state", "method": {"name": "vdW-DF3-opt2", "program": "VASP 6.6.1", "in_general": "The crystal is relaxed with density functional theory in VASP, a plane-wave PAW code, using vdW-DF3-opt2, a nonlocal van der Waals functional, with spin. DFT starts from a learned potential's guess (PET-MAD or PET-OMat) where that lies near the starting structure, and from the starting structure too where the guess goes far. A few collinear magnetic orders are tried wherever a moment survives, and the relaxation keeps the starting symmetry unless such an order lowers it. All this is at 0 K, for perfectly ordered crystals, without zero-point energy, spin–orbit coupling or a Hubbard U. VASP gives the energies, forces and stresses, and our own optimiser moves the atoms and the cell, with the stress corrected for the finite cutoff.", "caveats": ["The ground state's runs didn't search the filling of the open d or f shell, so a state of lower energy, perhaps with a gap, may have been missed."]}, "caution": "Some of these results are doubtful; see the notes after them.", "structure": {"cell": {"a": 5.034, "b": 8.938, "c": 5.103, "beta": 108.96}, "sites": [["Li", "2a", 0, 0, 0], ["Li", "2d", 0, 0.5, 0.5], ["Li", "4g", 0, 0.3407, 0], ["Ir", "4h", 0, 0.169, 0.5], ["O", "4i", 0.2318, 0, 0.7321], ["O", "8j", 0.2496, 0.1697, 0.2584]], "relaxed_in": "vdW-DF3-opt2", "starting_structure": "a calculated one from the Open Quantum Materials Database", "before_relaxation": {"space_group": "C2/m", "cell": {"a": 5.083, "b": 8.891, "c": 5.096, "beta": 109.39}, "sites": [["Li", "2a", 0, 0, 0], ["Li", "2d", 0, 0.5, 0.5], ["Li", "4g", 0, 0.3411, 0], ["Ir", "4h", 0, 0.1682, 0.5], ["O", "4i", 0.2366, 0, 0.7368], ["O", "8j", 0.2483, 0.1704, 0.2579]]}}, "values": {"volume_Å3_per_atom": 9.05, "density_g_per_cm3": 7.77, "formation_energy_eV_per_atom": -1.544, "band_gap_eV": 0.0, "magnetic_order": "ferromagnetic", "net_spin_moment_μB_per_formula_unit": 0.96, "largest_atomic_spin_moment_μB": 0.5}, "notes_on_the_results": {"notes": ["Relaxed Li₂IrO₃: space group C2/m, 12 atoms in the primitive cell, 9.05 Å³ per atom, 7.77 g/cm³", "Neighbours: Li1 has 6 O (2 at 2.07 and 4 at 2.13 Å) [LiO₆ octahedron, angles 86 to 94°]. Li2 has 6 O (2 at 2.07 and 4 at 2.10 Å) [LiO₆ octahedron]. Li3 has 6 O (2 at 2.10, 2 at 2.13 and 2 at 2.14 Å) [LiO₆ octahedron, angles 86 to 96°]. Ir has 6 O (2 at 2.03 and 4 at 2.04 Å) [IrO₆ octahedron, angles 84 to 93°]. O1 has 2 Ir at 2.04 Å and 4 Li (2 at 2.07 and 2 at 2.13 Å). O2 has 2 Ir at 2.03 and 2.04 Å and 4 Li (2 at 2.10, 1 at 2.13 and 1 at 2.14 Å). The shortest Li–Li distance is 2.85 Å, Ir–Ir 2.90 Å and Li–Ir 2.94 Å.", "Formation energy: −1.544 eV per atom, from bcc Li (space group Im-3m), fcc Ir (space group Fm-3m) and O₂ molecules.", "Magnetism: undecided, since the lowest states are too close to rank with confidence. One has opposed spins and no net moment, and the results here are for another, which is ferromagnetic, with a net moment of 0.96 μB per formula unit (μ₀M = 0.206 T). The moments within atomic spheres, whose radii are about 0.4 of each atom's shortest bond and so grow with it, are Ir 0.50, O1 0.07, O2 0.09 μB.", "No state is clearly lower than this one, of those found from 14 collinear starts. On the structure relaxed from parallel spins, rougher runs with fewer k-points give the states these energies in meV per Ir, by the share of Ir–Ir pairs that are opposed: none at 2.90 Å, none at 3.02 Å and half at 5.12 Å, −1.5; parallel, 0; none at 2.90 Å, all at 3.02 Å and all at 5.12 Å, +4.4; none at 2.90 Å, all at 3.02 Å and half at 5.12 Å, +5.1. With each relaxed and with the full k-points, the best other state lies 1.7 meV per Ir lower. That is within these runs' error, and here parallel spins are shown. The list leaves out further states, from +17.8 up.", "Band gap (vdW-DF3-opt2): none, so it is a metal. The density of states at the Fermi level, averaged over about 0.1 eV, is 0.30 per eV per atom. Its spin polarisation is 15%, in favour of the minority spin. It is on the verge of being a half-metal, and isn't counted as one: the majority spin has a gap of 2.09 eV, with the Fermi level within 0.05 eV of its lower edge."]}, "run_times": {"this_calculation": ["VASP, vdW-DF3-opt2 single point, 9 runs (12 atoms): from 34 s (45 k-points, spin-polarised, light settings) to 4.4 min (8×8×8 k-mesh, spin-polarised) on 16 vCPUs, summing to 14 min.", "VASP, vdW-DF3-opt2 single point, 13 runs (spin-polarised): from 98 s (24 atoms, 80 k-points, light settings) to 9.3 min (48 atoms, 48 k-points, light settings) on 32 vCPUs, summing to 44 min.", "The learned potential PET-OMat, finite-difference Hessian to precondition DFT's relaxation, 4 runs: from 10 s to 14 s (both of those: 12 atoms) on 4 vCPUs (AMD EPYC), summing to 47 s.", "VASP, vdW-DF3-opt2 relaxation, 2 runs (12 atoms, spin-polarised): 6.9 min (192 k-points, 4 steps) and 8.9 min (8×8×8 k-mesh, 3 steps) on 16 vCPUs.", "VASP, vdW-DF3-opt2 relaxation, 2 runs (24 atoms, spin-polarised): 11 min (256 k-points, 3 steps) and 13 min (90 k-points, 6 steps) on 32 vCPUs.", "VASP, vdW-DF3-opt2 single point with band energies (12 atoms, 8×8×8 k-mesh, bands at 1,525 k-points, spin-polarised): 14 min on 16 vCPUs (AMD EPYC).", "Together these used 48 vCPU-hours."]}}